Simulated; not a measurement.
{"material": "amorphous Tb₀.₇Zr₀.₃O₁.₆₅ on GaAs", "family": "amorphous insulators on silicon, germanium and other cubic channels", "design": {"channel": "GaAs", "host": "Tb", "guest": "Zr", "share": 0.3, "nitrogen": 0}, "what": "one periodic stack of amorphous Tb₀.₇Zr₀.₃O₁.₆₅ and GaAs(001), with two interfaces", "formula": "Ga48Tb32Zr14As40O88", "method": "A stack is periodic, with two abrupt interfaces on GaAs(001), and has no native oxide, interlayer, hydrogen or fixed charge. Both of the channel's faces end in Ga. The insulator has just enough extra anions to take the electrons of the faces' cut bonds. The insulator was melted and quenched between the faces by the learned potential PET-MAD, with every mass set to 25 u, under restraints that keep the channel whole, its back bonds free of anions, the anions apart and the film unpolarised. Then r²SCAN relaxed it for up to about eight steps at one k-point, with the channel's inner planes held, and lined up the two sides by the potentials at their atoms. The insulator's edges are medians over 6 cells of the glass alone, which PET-MAD quenched and r²SCAN relaxed. They are from PBE0 with 1/ε∞ of exact exchange, in one snapshot of PET-MAD's zero-point and 300 K vibrations. The channel's edges are HSE06's at r²SCAN's lattice, with the valence edge raised as spin–orbit coupling raises r²SCAN's. The code is our DFT code, but for the channel's lattice and spin–orbit shift and the glass's ε∞, which are VASP's.", "check_against_measurements": {"summary": "This method failed its check, against internal photoemission from one group on 12 channels and photoemission from seven groups on silicon. Between channels, a change in the insulator's conduction edge over the channel's valence edge was 0.68 eV off (root mean square), where 0.5 was allowed and predicting no change gives 0.70. A change of insulator was 0.69 eV off for electrons, against 0.64, and 0.87 for holes, against 0.92. Without silica, both were about twice as far off as predicting no change. Against internal photoemission, the conduction edges of insulators other than silica lay 0.5 eV too low on silicon, on average, and 0.5 eV too high on germanium. Barriers for holes were 0.7 eV too high on average, and Al₂O₃'s and HfO₂'s on silicon 0.9 to 2.3 eV too high. Nine of the alloy channels weren't compared, SiGe among them. The channel's gap, which the barrier for electrons subtracts, is unchecked, as are the density, the permittivity and the bonds.", "properties": {}}, "known_limit": "Where our DFT code holds a lanthanide's 4f shell in the core, it uses pslibrary's PAW files with an added f projector. That projector was set by agreement with VASP, so a repeat in VASP isn't wholly independent.", "caveats": ["The potential feels no long-range field, and it sets where the ions near the interface end up, and so the interface's dipole. Melting eight pairs again in r²SCAN moved their mean barriers by up to 0.7 eV, and the standard errors leave that out.", "A stack has a gap if r²SCAN gives it over 0.3 eV at its one k-point. The others are averaged in, and the mean is unsound if they are the majority.", "The learned potential treated Tb as Y. DFT has Tb with its 4f shell in the core, so the edges leave out any 4f levels.", "By our own rule, a cell is partly crystallised if its cations' strongest Bragg peak is over half a perfect crystal's. Glassy ones have 0.15 to 0.4 of it, and some lie between.", "The hybrid's gaps of these glasses can miss those of real films by about 2 eV either way. Silica's is 9.9 eV against a measured 8.9 (Afanas'ev and Stesmans, 2000)."], "this_stack": {"electron_barrier_ev": 1.568, "hole_barrier_ev": 2.909, "r2scan_gap_at_one_k_point_ev": 1.657}, "mean_of_all_stacks": {"electron_barrier_ev": 1.912, "hole_barrier_ev": 2.565, "percent_with_a_gap": 100.0}, "partly_crystallised": false, "strongest_bragg_peak_of_the_cations": 0.288, "mean_atom_of_the_channel_faces": {"bonds_to_insulator_anions": 2.125, "bonds_to_insulator_cations": 0.0, "bonds_along_the_face": 0.0, "share_with_under_four_bonds": 0.0}, "largest_force_left_ev_angstrom": 0.854, "quench_ps": 13.8, "structure_from_learned_potential": {"lattice_angstrom": [[11.336, 0.0, 0.0], [0.0, 11.336, 0.0], [0.0, 0.0, 31.731]], "sites_fractional": [["Ga", 0.0433, 0.0624, 0.4617], ["Ga", 0.2739, 0.2605, 0.4404], ["Ga", 0.0346, 0.527, 0.4513], ["Ga", 0.2253, 0.7411, 0.4447], ["Ga", 0.5372, 0.0148, 0.4433], ["Ga", 0.7284, 0.2372, 0.4426], ["Ga", 0.483, 0.4916, 0.4377], ["Ga", 0.7352, 0.6428, 0.473], ["As", 0.1335, 0.3849, 0.4033], ["As", 0.385, 0.1188, 0.3996], ["As", 0.1185, 0.8944, 0.4076], ["As", 0.3664, 0.6332, 0.3996], ["As", 0.6235, 0.3755, 0.3972], ["As", 0.8876, 0.1296, 0.4091], ["As", 0.6433, 0.8615, 0.4063], ["As", 0.8689, 0.6164, 0.4107], ["Ga", 0.0026, 0.2555, 0.3595], ["Ga", 0.2489, 0.9989, 0.3578], ["Ga", 0.9961, 0.7577, 0.3625], ["Ga", 0.251, 0.5022, 0.3554], ["Ga", 0.4997, 0.2478, 0.355], ["Ga", 0.7514, 0.9956, 0.3601], ["Ga", 0.5066, 0.7612, 0.3583], ["Ga", 0.7544, 0.503, 0.3576], ["As", 0.125, 0.125, 0.3126], ["As", 0.375, 0.375, 0.3126], ["As", 0.125, 0.625, 0.3126], ["As", 0.375, 0.875, 0.3126], ["As", 0.625, 0.125, 0.3126], ["As", 0.875, 0.375, 0.3126], ["As", 0.625, 0.625, 0.3126], ["As", 0.875, 0.875, 0.3126], ["Ga", 0.0, 0.0, 0.268], ["Ga", 0.25, 0.25, 0.268], ["Ga", 0.0, 0.5, 0.268], ["Ga", 0.25, 0.75, 0.268], ["Ga", 0.5, 0.0, 0.268], ["Ga", 0.75, 0.25, 0.268], ["Ga", 0.5, 0.5, 0.268], ["Ga", 0.75, 0.75, 0.268], ["As", 0.125, 0.375, 0.2233], ["As", 0.375, 0.125, 0.2233], ["As", 0.125, 0.875, 0.2233], ["As", 0.375, 0.625, 0.2233], ["As", 0.625, 0.375, 0.2233], ["As", 0.875, 0.125, 0.2233], ["As", 0.625, 0.875, 0.2233], ["As", 0.875, 0.625, 0.2233], ["Ga", 0.0, 0.25, 0.1786], ["Ga", 0.25, 0.0, 0.1786], ["Ga", 0.0, 0.75, 0.1786], ["Ga", 0.25, 0.5, 0.1786], ["Ga", 0.5, 0.25, 0.1786], ["Ga", 0.75, 0.0, 0.1786], ["Ga", 0.5, 0.75, 0.1786], ["Ga", 0.75, 0.5, 0.1786], ["As", 0.125, 0.125, 0.134], ["As", 0.375, 0.375, 0.134], ["As", 0.125, 0.625, 0.134], ["As", 0.375, 0.875, 0.134], ["As", 0.625, 0.125, 0.134], ["As", 0.875, 0.375, 0.134], ["As", 0.625, 0.625, 0.134], ["As", 0.875, 0.875, 0.134], ["Ga", 0.0132, 0.9888, 0.0901], ["Ga", 0.239, 0.2591, 0.0889], ["Ga", 0.0013, 0.5011, 0.0847], ["Ga", 0.2513, 0.7507, 0.0861], ["Ga", 0.498, 0.0041, 0.0912], ["Ga", 0.7528, 0.2452, 0.0907], ["Ga", 0.5002, 0.5021, 0.0896], ["Ga", 0.7535, 0.7458, 0.0877], ["As", 0.1367, 0.3885, 0.0358], ["As", 0.361, 0.1231, 0.0491], ["As", 0.1162, 0.8628, 0.0404], ["As", 0.3991, 0.6365, 0.041], ["As", 0.612, 0.3588, 0.0485], ["As", 0.8908, 0.1234, 0.0493], ["As", 0.6358, 0.8912, 0.0474], ["As", 0.862, 0.6138, 0.0364], ["Ga", 0.9904, 0.2574, 0.0014], ["Ga", 0.268, 0.9833, 0.0029], ["Ga", 0.9553, 0.7385, 0.9819], ["Ga", 0.3017, 0.5089, 0.9907], ["Ga", 0.461, 0.2586, 0.0048], ["Ga", 0.7737, 0.0015, 0.0034], ["Ga", 0.5148, 0.7946, 0.9969], ["Ga", 0.7412, 0.4487, 0.9984], ["O", 0.0213, 0.2608, 0.8257], ["O", 0.252, 0.4043, 0.5962], ["O", 0.3814, 0.5561, 0.7487], ["O", 0.6387, 0.9093, 0.8669], ["Tb", 0.0591, 0.3018, 0.895], ["Tb", 0.8273, 0.3418, 0.8251], ["Tb", 0.0233, 0.9809, 0.9358], ["O", 0.2063, 0.1265, 0.6096], ["Zr", 0.2876, 0.0675, 0.8788], ["Zr", 0.3699, 0.5548, 0.5795], ["Tb", 0.4957, 0.3221, 0.9133], ["O", 0.6942, 0.8652, 0.5949], ["Tb", 0.4648, 0.4777, 0.8033], ["Tb", 0.4878, 0.172, 0.6886], ["Tb", 0.2017, 0.6291, 0.7678], ["O", 0.9684, 0.96, 0.8069], ["O", 0.1696, 0.5499, 0.6959], ["Tb", 0.5091, 0.7649, 0.5019], ["O", 0.7682, 0.1162, 0.8093], ["O", 0.8608, 0.0311, 0.7244], ["Tb", 0.3557, 0.2427, 0.5958], ["O", 0.0191, 0.0508, 0.6538], ["O", 0.6443, 0.3638, 0.794], ["Tb", 0.356, 0.4668, 0.6895], ["Tb", 0.1706, 0.1824, 0.6809], ["Zr", 0.031, 0.4363, 0.7216], ["O", 0.423, 0.4606, 0.8748], ["O", 0.0151, 0.4299, 0.5001], ["O", 0.3885, 0.3794, 0.9727], ["O", 0.8455, 0.5267, 0.8332], ["Zr", 0.9106, 0.4008, 0.6277], ["O", 0.2463, 0.0338, 0.8173], ["O", 0.4068, 0.2905, 0.7949], ["Tb", 0.1604, 0.7439, 0.5421], ["O", 0.2303, 0.2351, 0.8757], ["O", 0.5428, 0.1981, 0.6172], ["Zr", 0.2722, 0.5487, 0.8794], ["O", 0.6079, 0.8218, 0.9472], ["O", 0.4011, 0.9209, 0.8926], ["O", 0.2564, 0.491, 0.817], ["Zr", 0.6426, 0.0312, 0.6105], ["Tb", 0.9627, 0.6212, 0.8745], ["O", 0.8113, 0.0955, 0.6025], ["O", 0.1204, 0.0748, 0.7395], ["Zr", 0.4829, 0.8053, 0.8458], ["Tb", 0.9615, 0.1393, 0.773], ["O", 0.4803, 0.9534, 0.4933], ["Tb", 0.7399, 0.6612, 0.8024], ["O", 0.4817, 0.6883, 0.5638], ["O", 0.4898, 0.1704, 0.9573], ["O", 0.2203, 0.0215, 0.948], ["O", 0.6074, 0.1483, 0.4656], ["O", 0.9962, 0.7585, 0.5803], ["Tb", 0.5609, 0.1836, 0.8118], ["O", 0.9243, 0.5267, 0.6742], ["O", 0.728, 0.6327, 0.6255], ["O", 0.5293, 0.079, 0.751], ["O", 0.0738, 0.7865, 0.9453], ["O", 0.885, 0.3191, 0.7503], ["Zr", 0.1182, 0.8808, 0.8213], ["Tb", 0.0373, 0.9202, 0.7054], ["Tb", 0.8128, 0.728, 0.5658], ["O", 0.2235, 0.9206, 0.5629], ["Zr", 0.7716, 0.2524, 0.932], ["O", 0.2382, 0.552, 0.5331], ["O", 0.7325, 0.3177, 0.4952], ["O", 0.8151, 0.567, 0.5189], ["O", 0.3766, 0.8694, 0.9814], ["O", 0.185, 0.8343, 0.763], ["O", 0.3942, 0.1668, 0.5342], ["O", 0.8613, 0.676, 0.9343], ["O", 0.0347, 0.5406, 0.7683], ["Tb", 0.5593, 0.752, 0.6258], ["O", 0.9339, 0.767, 0.6843], ["O", 0.867, 0.9636, 0.8931], ["Tb", 0.678, 0.9525, 0.7299], ["O", 0.7717, 0.4039, 0.5848], ["O", 0.1043, 0.6613, 0.473], ["O", 0.9874, 0.298, 0.5716], ["O", 0.8242, 0.762, 0.8569], ["O", 0.5747, 0.5871, 0.4734], ["Tb", 0.2642, 0.8058, 0.9278], ["O", 0.2493, 0.6765, 0.603], ["Zr", 0.7898, 0.6732, 0.6837], ["O", 0.4835, 0.3999, 0.5667], ["Zr", 0.1214, 0.4334, 0.5554], ["O", 0.546, 0.3644, 0.6945], ["O", 0.1039, 0.4877, 0.8918], ["O", 0.4532, 0.1366, 0.8697], ["Zr", 0.77, 0.8197, 0.9169], ["O", 0.0187, 0.5214, 0.5936], ["O", 0.6553, 0.2276, 0.884], ["Tb", 0.0191, 0.091, 0.5811], ["O", 0.7373, 0.8506, 0.7837], ["O", 0.7053, 0.7694, 0.508], ["O", 0.3327, 0.713, 0.8674], ["O", 0.8656, 0.8864, 0.9732], ["O", 0.481, 0.933, 0.6228], ["O", 0.3949, 0.3656, 0.4653], ["Tb", 0.7125, 0.3947, 0.728], ["O", 0.3005, 0.7999, 0.4923], ["Tb", 0.3212, 0.9822, 0.7552], ["Tb", 0.5208, 0.2853, 0.5084], ["Zr", 0.7984, 0.9505, 0.8319], ["O", 0.7251, 0.0839, 0.9561], ["O", 0.8602, 0.3438, 0.9832], ["O", 0.1885, 0.1461, 0.4721], ["Zr", 0.8506, 0.3992, 0.5285], ["O", 0.1465, 0.9341, 0.8817], ["O", 0.9977, 0.1803, 0.9478], ["O", 0.463, 0.5507, 0.6379], ["O", 0.2778, 0.6021, 0.9431], ["O", 0.6583, 0.7941, 0.6889], ["Tb", 0.8527, 0.1448, 0.6683], ["O", 0.1006, 0.7113, 0.8356], ["O", 0.0162, 0.0321, 0.5167], ["O", 0.7681, 0.3308, 0.6629], ["O", 0.0062, 0.2951, 0.6656], ["O", 0.336, 0.283, 0.6671], ["O", 0.8733, 0.3341, 0.8911], ["Tb", 0.5563, 0.0277, 0.9189], ["O", 0.6604, 0.3883, 0.9487], ["O", 0.1613, 0.3215, 0.7371], ["O", 0.1693, 0.8357, 0.6669], ["O", 0.329, 0.0497, 0.6899], ["O", 0.6635, 0.0643, 0.6717], ["O", 0.5629, 0.6512, 0.8268], ["Tb", 0.6057, 0.3963, 0.6238], ["Tb", 0.2837, 0.9407, 0.6277], ["Tb", 0.2186, 0.3007, 0.8038], ["O", 0.7405, 0.582, 0.7364], ["Tb", 0.3009, 0.0094, 0.5095], ["Tb", 0.0854, 0.6736, 0.6436], ["O", 0.4371, 0.8685, 0.7936]]}, "structure_after_r2scan": {"lattice_angstrom": [[11.336, 0.0, 0.0], [0.0, 11.336, 0.0], [0.0, 0.0, 31.731]], "sites_fractional": [["Ga", 0.0449, 0.0557, 0.4576], ["Ga", 0.272, 0.2592, 0.4383], ["Ga", 0.03, 0.5214, 0.4514], ["Ga", 0.2198, 0.7378, 0.4462], ["Ga", 0.5264, 0.0097, 0.4425], ["Ga", 0.7212, 0.2317, 0.4427], ["Ga", 0.4807, 0.4882, 0.4375], ["Ga", 0.73, 0.6419, 0.4724], ["As", 0.131, 0.3846, 0.4025], ["As", 0.3832, 0.1185, 0.3977], ["As", 0.1184, 0.8909, 0.4061], ["As", 0.3641, 0.6328, 0.4006], ["As", 0.6222, 0.3735, 0.3971], ["As", 0.8836, 0.1284, 0.4089], ["As", 0.6418, 0.8614, 0.4065], ["As", 0.8664, 0.6133, 0.4108], ["Ga", 0.0007, 0.2539, 0.3594], ["Ga", 0.248, 0.9972, 0.357], ["Ga", 0.9937, 0.7539, 0.3624], ["Ga", 0.2503, 0.5023, 0.3554], ["Ga", 0.4994, 0.2474, 0.3544], ["Ga", 0.7495, 0.9951, 0.3602], ["Ga", 0.5062, 0.7598, 0.3589], ["Ga", 0.7531, 0.5015, 0.3575], ["As", 0.125, 0.125, 0.3126], ["As", 0.375, 0.375, 0.3126], ["As", 0.125, 0.625, 0.3126], ["As", 0.375, 0.875, 0.3126], ["As", 0.625, 0.125, 0.3126], ["As", 0.875, 0.375, 0.3126], ["As", 0.625, 0.625, 0.3126], ["As", 0.875, 0.875, 0.3126], ["Ga", 0.0, 0.0, 0.268], ["Ga", 0.25, 0.25, 0.268], ["Ga", 0.0, 0.5, 0.268], ["Ga", 0.25, 0.75, 0.268], ["Ga", 0.5, 0.0, 0.268], ["Ga", 0.75, 0.25, 0.268], ["Ga", 0.5, 0.5, 0.268], ["Ga", 0.75, 0.75, 0.268], ["As", 0.125, 0.375, 0.2233], ["As", 0.375, 0.125, 0.2233], ["As", 0.125, 0.875, 0.2233], ["As", 0.375, 0.625, 0.2233], ["As", 0.625, 0.375, 0.2233], ["As", 0.875, 0.125, 0.2233], ["As", 0.625, 0.875, 0.2233], ["As", 0.875, 0.625, 0.2233], ["Ga", 0.0, 0.25, 0.1786], ["Ga", 0.25, 0.0, 0.1786], ["Ga", 0.0, 0.75, 0.1786], ["Ga", 0.25, 0.5, 0.1786], ["Ga", 0.5, 0.25, 0.1786], ["Ga", 0.75, 0.0, 0.1786], ["Ga", 0.5, 0.75, 0.1786], ["Ga", 0.75, 0.5, 0.1786], ["As", 0.125, 0.125, 0.134], ["As", 0.375, 0.375, 0.134], ["As", 0.125, 0.625, 0.134], ["As", 0.375, 0.875, 0.134], ["As", 0.625, 0.125, 0.134], ["As", 0.875, 0.375, 0.134], ["As", 0.625, 0.625, 0.134], ["As", 0.875, 0.875, 0.134], ["Ga", 0.0122, 0.9899, 0.0904], ["Ga", 0.2425, 0.2562, 0.0877], ["Ga", 0.0038, 0.4983, 0.0859], ["Ga", 0.2513, 0.7502, 0.0864], ["Ga", 0.499, 0.0038, 0.0909], ["Ga", 0.7507, 0.2462, 0.0911], ["Ga", 0.4994, 0.5028, 0.0898], ["Ga", 0.7549, 0.7447, 0.0885], ["As", 0.1335, 0.3851, 0.0359], ["As", 0.3718, 0.1272, 0.0462], ["As", 0.1205, 0.8659, 0.0405], ["As", 0.3916, 0.6299, 0.0393], ["As", 0.6179, 0.3671, 0.0488], ["As", 0.8846, 0.1207, 0.05], ["As", 0.6367, 0.8884, 0.0482], ["As", 0.8649, 0.6093, 0.0389], ["Ga", 0.9861, 0.251, 0.0026], ["Ga", 0.2761, 0.9833, 0.0027], ["Ga", 0.9613, 0.7334, 0.9867], ["Ga", 0.2938, 0.4977, 0.9883], ["Ga", 0.4776, 0.2677, 0.0032], ["Ga", 0.7737, 0.9971, 0.0026], ["Ga", 0.5156, 0.7805, 0.0005], ["Ga", 0.7496, 0.4513, 0.9974], ["O", 0.0167, 0.236, 0.8298], ["O", 0.2412, 0.3941, 0.5975], ["O", 0.3751, 0.5318, 0.7481], ["O", 0.6352, 0.8986, 0.8718], ["Tb", 0.0529, 0.2793, 0.8994], ["Tb", 0.8031, 0.3109, 0.8322], ["Tb", 0.0237, 0.97, 0.9395], ["O", 0.1974, 0.1033, 0.6117], ["Zr", 0.2833, 0.0496, 0.8804], ["Zr", 0.3616, 0.5427, 0.5791], ["Tb", 0.4533, 0.3029, 0.9062], ["O", 0.6783, 0.8471, 0.5941], ["Tb", 0.4573, 0.4615, 0.8052], ["Tb", 0.4819, 0.1496, 0.6875], ["Tb", 0.1943, 0.6045, 0.7636], ["O", 0.9662, 0.9297, 0.8077], ["O", 0.164, 0.525, 0.6964], ["Tb", 0.5014, 0.7605, 0.5027], ["O", 0.7663, 0.0945, 0.8134], ["O", 0.8531, 0.0123, 0.7259], ["Tb", 0.3416, 0.2272, 0.5962], ["O", 0.017, 0.0198, 0.657], ["O", 0.6306, 0.3418, 0.7919], ["Tb", 0.352, 0.4466, 0.6877], ["Tb", 0.1606, 0.1592, 0.6822], ["Zr", 0.0143, 0.4086, 0.723], ["O", 0.4011, 0.463, 0.8738], ["O", 0.0092, 0.4253, 0.4996], ["O", 0.3799, 0.3672, 0.9704], ["O", 0.83, 0.4982, 0.837], ["Zr", 0.9018, 0.3853, 0.6267], ["O", 0.2372, 0.0163, 0.8196], ["O", 0.398, 0.2711, 0.805], ["Tb", 0.1469, 0.7314, 0.5434], ["O", 0.2382, 0.2236, 0.8802], ["O", 0.5341, 0.1791, 0.6152], ["Zr", 0.2477, 0.5492, 0.8759], ["O", 0.6094, 0.8008, 0.9507], ["O", 0.3983, 0.9019, 0.8918], ["O", 0.2409, 0.4753, 0.8152], ["Zr", 0.6363, 0.014, 0.6107], ["Tb", 0.9439, 0.5916, 0.88], ["O", 0.8059, 0.0663, 0.603], ["O", 0.1157, 0.0502, 0.7416], ["Zr", 0.4816, 0.7937, 0.8454], ["Tb", 0.9574, 0.1189, 0.7765], ["O", 0.4613, 0.9476, 0.4907], ["Tb", 0.7342, 0.6372, 0.8034], ["O", 0.4728, 0.6758, 0.5639], ["O", 0.5373, 0.1881, 0.9565], ["O", 0.2334, 0.0122, 0.9464], ["O", 0.6012, 0.1405, 0.465], ["O", 0.982, 0.7805, 0.5791], ["Tb", 0.5533, 0.1627, 0.8147], ["O", 0.9186, 0.5062, 0.675], ["O", 0.72, 0.6166, 0.627], ["O", 0.5323, 0.0741, 0.7507], ["O", 0.0803, 0.7796, 0.9508], ["O", 0.8779, 0.2942, 0.75], ["Zr", 0.1125, 0.8502, 0.8274], ["Tb", 0.0245, 0.8957, 0.7107], ["Tb", 0.8039, 0.7167, 0.5665], ["O", 0.2022, 0.9105, 0.5676], ["Zr", 0.7274, 0.2531, 0.9345], ["O", 0.2307, 0.5429, 0.534], ["O", 0.7256, 0.3095, 0.4955], ["O", 0.8107, 0.5634, 0.5174], ["O", 0.3974, 0.8809, 0.9792], ["O", 0.1813, 0.8067, 0.7694], ["O", 0.3751, 0.1584, 0.533], ["O", 0.8653, 0.6643, 0.9397], ["O", 0.0191, 0.5265, 0.7657], ["Tb", 0.5504, 0.7336, 0.6277], ["O", 0.9276, 0.7441, 0.6842], ["O", 0.8772, 0.9349, 0.8937], ["Tb", 0.67, 0.9354, 0.7326], ["O", 0.7622, 0.4003, 0.5842], ["O", 0.0979, 0.6563, 0.4729], ["O", 0.9734, 0.3048, 0.5711], ["O", 0.8094, 0.7365, 0.8607], ["O", 0.5706, 0.5867, 0.4725], ["Tb", 0.2668, 0.7936, 0.9302], ["O", 0.242, 0.6702, 0.6047], ["Zr", 0.7816, 0.6528, 0.6849], ["O", 0.4711, 0.3874, 0.5668], ["Zr", 0.11, 0.426, 0.5563], ["O", 0.5376, 0.3447, 0.6921], ["O", 0.0928, 0.466, 0.8941], ["O", 0.4539, 0.1145, 0.8776], ["Zr", 0.7704, 0.8039, 0.921], ["O", 0.0108, 0.5248, 0.5935], ["O", 0.6368, 0.2634, 0.8766], ["Tb", 0.0301, 0.0186, 0.5819], ["O", 0.7359, 0.8294, 0.786], ["O", 0.6985, 0.7664, 0.5083], ["O", 0.3221, 0.7096, 0.8629], ["O", 0.8667, 0.8769, 0.9761], ["O", 0.4722, 0.9156, 0.6264], ["O", 0.3924, 0.3616, 0.4644], ["Tb", 0.7034, 0.3702, 0.7282], ["O", 0.2864, 0.7946, 0.4957], ["Tb", 0.3051, 0.9595, 0.7571], ["Tb", 0.51, 0.2728, 0.5085], ["Zr", 0.7951, 0.9267, 0.8354], ["O", 0.7274, 0.0655, 0.9519], ["O", 0.8519, 0.3277, 0.9817], ["O", 0.1849, 0.1448, 0.4678], ["Zr", 0.8433, 0.3944, 0.528], ["O", 0.1448, 0.9163, 0.885], ["O", 0.0288, 0.1636, 0.9553], ["O", 0.4566, 0.5365, 0.6374], ["O", 0.2711, 0.5922, 0.9406], ["O", 0.6528, 0.7755, 0.6909], ["Tb", 0.8501, 0.1229, 0.6674], ["O", 0.0907, 0.6825, 0.8456], ["O", 0.0469, 0.0094, 0.5127], ["O", 0.762, 0.3099, 0.6608], ["O", 0.9983, 0.2756, 0.6648], ["O", 0.3255, 0.2617, 0.668], ["O", 0.8625, 0.2859, 0.8962], ["Tb", 0.5397, 0.9956, 0.9295], ["O", 0.6597, 0.4107, 0.95], ["O", 0.1444, 0.2958, 0.7403], ["O", 0.1688, 0.8093, 0.6758], ["O", 0.3218, 0.0292, 0.6916], ["O", 0.6584, 0.0448, 0.672], ["O", 0.5544, 0.6374, 0.8251], ["Tb", 0.5981, 0.3809, 0.6227], ["Tb", 0.2777, 0.9133, 0.6322], ["Tb", 0.2067, 0.2847, 0.8074], ["O", 0.7315, 0.5578, 0.7365], ["Tb", 0.2764, 0.0018, 0.5095], ["Tb", 0.0827, 0.6498, 0.6484], ["O", 0.4479, 0.8684, 0.7935]]}, "definitions": "The barrier for holes is the channel's valence edge less the insulator's, and that for electrons is the insulator's conduction edge less the channel's. By our own rule, the glass's valence edge passes over one filled level for every 20 anions, which in oxides usually puts it 0.2 to 0.7 eV under the highest, and with nitrogen can put it further. Its conduction edge passes over up to as many empty levels that are spread over fewer than ten atoms.", "run_times": ["r²SCAN and HSE06 on the channel's crystal in our DFT code (8 atoms): 46 s on 16 vCPUs (Intel Xeon).", "melt, quench and vibrations of the glass with PET-MAD, 6 runs (98 atoms): 1,712 to 2,643 s each on 4 vCPUs (AMD EPYC).", "r²SCAN relaxation of the glass in our DFT code, 6 runs (98 atoms): 150 to 511 s each on 16 vCPUs (AMD EPYC, Intel Xeon).", "levels of the glass in our DFT code, once with HSE06 and twice with dielectric-dependent PBE0, 6 runs (98 atoms): 192 to 451 s each on 16 vCPUs (AMD EPYC, Intel Xeon).", "melt and quench of the insulator on the channel with PET-MAD, 10 runs (222 atoms): 500 to 1,130 s each on 16 vCPUs (AMD EPYC, Intel Xeon).", "r²SCAN relaxation of the stack in our DFT code, 10 runs (222 atoms): 287 to 617 s each on 16 vCPUs (AMD EPYC, Intel Xeon)."]}